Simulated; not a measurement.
{"formula": "KNa3(SeO3)2", "space_group": "P-3", "property": "spin–orbit splittings at the band edges", "method": {"name": "r²SCAN with spin–orbit coupling", "program": "dft", "known_error": "In our tests on 11 semiconductors with no atom heavier than tellurium, r²SCAN's split-off energies were typically 5% under the measured ones (in Carrier and Wei, arXiv:cond-mat/0403409), while its gaps are usually too narrow, and its spin splittings have had only one test against measurement (Sakano et al., arXiv:1205.3005)."}, "notes": ["The bands, and so the gap, were made self-consistent with spin–orbit coupling, with no atom moved.", "The crystal has an inversion, which with time reversal keeps every level twofold, so no band's spins are split.", "Coordinates of k are in the reciprocal axes of the conventional cell.", "The remaining notes are on the crystal's structure and ground state.", "The gap in r²SCAN is typically 20 to 30% too narrow, by our tests."], "values": {"r²SCAN_gap_without_the_coupling_eV": 4.6, "r²SCAN_gap_with_the_coupling_eV": 4.59, "valence_top_at": "A", "conduction_bottom_at": "near k = (0.67, −0.33, 0.21)", "valence_spin_splitting_meV": 0, "valence_spin_splitting_coefficient_α_eV_Å": 0, "conduction_spin_splitting_meV": 0, "conduction_spin_splitting_coefficient_α_eV_Å": 0}, "structure": {"cell": {"a": 5.666, "c": 6.77}, "sites": [["K", "1a", 0, 0, 0], ["Na", "1b", 0, 0, 0.5], ["Na", "2d", "1/3", "2/3", 0.3851], ["Se", "2d", "1/3", "2/3", 0.8172], ["O", "6g", 0.0851, 0.3796, 0.7084]], "relaxed_in": "r²SCAN", "starting_structure": "a calculated one, made by putting other elements into a structure from the Materials Project or the Crystallography Open Database and relaxing it with the learned potential PET-OMat"}, "ground_state": {"method": "r²SCAN", "program": "dft", "energy_above_hull_meV_per_atom": 21, "magnetic_order": "none"}, "notes_on_the_results": {"notes": ["Without the coupling, neither edge is a threefold level that lies clear of the other bands, so no split-off energy is given."]}, "run_times": {"this_property": ["r²SCAN+SOC single point with band energies (12 atoms, 4×4×4 k-mesh, with a search for the band edges over many further k-points): 11 s on 16 vCPUs (AMD EPYC)."]}}